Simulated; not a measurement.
{"formula": "Li3BS3", "space_group": "Pnma", "property": "relaxed structure and formation energy", "method": {"name": "r²SCAN", "program": "our DFT code", "known_error": "On compounds other than oxides and halides in our tests, it missed measured formation enthalpies by 0.06 eV per atom and volumes by 1.6% on average. Its competing phases and elements may have used any of our builds. Put on one zero, their energies agreed within 0.13 meV per atom in nine of ten, but about one magnetic run in fifty ended in another state."}, "notes": ["A learned potential took the relaxation's first steps, and DFT finished it. No distortion of lower symmetry was looked for, except any that an order of spins or orbitals brings, so the crystal may be unstable against one.", "The hull is built from a list of measured and predicted phases of these elements, in the same method. Most of those were relaxed by a learned potential and then loosely by DFT, which in a few left the potential's cell as it was.", "A label such as Li1 counts that element's sites, in the structure's order.", "The formation energy is relative to bcc Li, α-rhombohedral B and orthorhombic S₈.", "The gap in r²SCAN is typically 20 to 30% too narrow, by our tests."], "structure": {"cell": {"a": 8.117, "b": 10.099, "c": 6.164}, "sites": [["Li", "4c", 0.0045, 0.25, 0.0479], ["Li", "8d", 0.17, 0.5095, 0.6039], ["B", "4c", 0.3809, 0.25, 0.8824], ["S", "4c", 0.2976, 0.25, 0.1584], ["S", "8d", 0.078, 0.5939, 0.2417]], "relaxed_in": "r²SCAN", "before_relaxation": {"source": "a measured one from the Crystallography Open Database", "space_group": "Pnma", "cell": {"a": 8.15, "b": 10.07, "c": 6.159}, "sites": [["Li", "4c", 0.006, 0.25, 0.053], ["Li", "8d", 0.173, 0.507, 0.602], ["B", "4c", 0.3812, 0.25, 0.883], ["S", "4c", 0.2993, 0.25, 0.1577], ["S", "8d", 0.0768, 0.5934, 0.2396]]}}, "values": {"formation_energy_eV_per_atom": -1.179, "energy_above_hull_meV_per_atom": 0, "cohesive_energy_eV_per_atom": 4.01, "band_gap_eV": 3.47, "gap_is_direct": false, "least_direct_gap_eV": 3.5, "density_g_per_cm3": 1.68, "volume_Å3_per_atom": 18.05, "magnetic_order": "none", "dimensions_of_bonding": 3, "is_polar": false, "nearest_neighbours_Å": {"B–S": 1.83, "Li–S": 2.45}, "neighbours": {"Li1": "4 S at 2.47 Å [LiS₄, with angles of 79, 110 and 117°]", "Li2": "4 S at 2.45 to 2.50 Å [LiS₄, with angles of 80 to 135°]", "B": "3 S at 1.83 Å", "S1": "1 B at 1.83 Å and 4 Li at 2.47 Å", "S2": "1 B at 1.83 Å and 4 Li at 2.45 to 2.50 Å"}, "shortest_distances_of_other_pairs_Å": {"Li–Li": 3.05}, "lowest_mixture_of_other_formulas": [{"formula": "Li5B7S13", "space_group": "Cc", "share_of_atoms": 0.51, "formation_energy_eV_per_atom": -0.849, "structure_is_from": "the Materials Project"}, {"formula": "Li2S", "space_group": "Fm-3m", "share_of_atoms": 0.49, "formation_energy_eV_per_atom": -1.511, "structure_is_from": "the Materials Project"}], "energy_above_that_mixture_meV_per_atom": -6}, "measured": ["Measured at 293 K: a = 8.150 Å, b = 10.070 Å and c = 6.159 Å (Vinatier et al., Acta Crystallographica C, 1994; COD 2009946). The relaxed volume is the same. In the measured cell, the relaxed fractional coordinates put every atom within 0.04 Å of its measured place.", "Measured: volume 18.05 Å³/atom (293 K, diffraction)."], "notes_on_the_results": {"notes": ["Through its 4 S, Li1 shares an edge with 1 B, and corners with 12 Li (Li–S–Li 92 to 160°) and 2 B. Through its 4 S, Li2 shares edges with 1 Li and 1 B, and corners with 10 Li (Li–S–Li 85 to 160°) and 2 B. Through its 3 S, B shares edges with 3 Li, and corners with 6 Li.", "Only estimates put some other structures of this formula higher, so one may still be lower. They rest partly on a stored DFT result in ABINIT's r²SCAN, shifted by a fit to the scale of our DFT code's r²SCAN, and partly on a structure that a learned potential relaxed, and DFT didn't. The nearest are in space groups C2/c and P2_1/c, and are estimated to lie about 40 and 50 meV per atom higher.", "The relaxed crystal is itself among the listed phases, one from the Materials Project, and the Materials Project or the COD lists a sample in its space group.", "No moments survive from a start with parallel spins.", "The band gap is indirect, from a point near k = (0, 0, 0.33) to the zone-boundary point k = (0, 0, 0.5). At their nearest, the two edges' k-points lie 0.17 Å⁻¹ apart. The least direct gap lies at a point near k = (0.06, 0, 0.37). Here k is in the reciprocal axes of the conventional cell."]}, "run_times": {"relaxation_and_ground_state": ["The learned potential PET-MAD, first guess at the structure, which DFT may not use (28 atoms): 16 s on 4 vCPUs (Intel Xeon).", "Our DFT code, r²SCAN single point (28 atoms, 24 k-points, spin-polarised): 18 s on 4 vCPUs (AMD EPYC).", "Our DFT code, r²SCAN single point (28 atoms, 72 k-points): 8 s on 16 vCPUs (AMD EPYC).", "Our DFT code, r²SCAN relaxation (28 atoms, 24 k-points, 5 steps): 10 s on 16 vCPUs (AMD EPYC).", "Our DFT code, r²SCAN single point with band energies, 2 runs (28 atoms, 24 k-points): 8 s (bands at 32 k-points) and 10 s (bands at 46 k-points) on 16 vCPUs (AMD EPYC).", "Together these used 12 vCPU-minutes."]}}